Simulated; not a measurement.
{"formula": "MgIn5", "space_group": "Cmmm", "property": "electric field gradients and quadrupole couplings", "method": {"name": "r²SCAN", "program": "dft", "known_error": "In our tests on 74 crystals, 83 quadrupole couplings of various elements lay typically 10% from the measured ones, and within 25% four times in five, though small ones can be far off."}, "notes": ["The gradients are for atoms at rest. Vzz is the tensor's principal value of largest size. A coupling is the size of eQVzz/h, for the isotope's tabulated quadrupole moment Q (Stone, IAEA, INDC(NDS)-0833, 2021). A site's number counts its element's sites in the structure's order.", "Spin–orbit coupling is left out, which can move the gradients at and beside In. In our tests it moved some heavy elements' by next to nothing, and Bi's in Bi₂Se₃ by over half."], "caution": "Some of these results are doubtful; see the notes after them.", "values": {"sites": {"Mg": {"Vzz_1e21_V_per_m2": 0.06, "asymmetry": 0.51, "isotope": "25Mg", "quadrupole_coupling_size_MHz": 0.286, "highest_NQR_line_MHz": 0.082}, "In1": {"Vzz_1e21_V_per_m2": 4.09, "asymmetry": 0.09, "Vzz_axis": "along b", "isotope": "115In", "quadrupole_coupling_size_MHz": 76.3, "highest_NQR_line_MHz": 12.7}, "In2": {"Vzz_1e21_V_per_m2": -1.93, "asymmetry": 0.77, "Vzz_axis": "along a", "isotope": "115In", "quadrupole_coupling_size_MHz": 35.9, "highest_NQR_line_MHz": 5.69}, "In3": {"Vzz_1e21_V_per_m2": 0.78, "asymmetry": 0.0, "Vzz_axis": "along a", "isotope": "115In", "quadrupole_coupling_size_MHz": 14.6, "highest_NQR_line_MHz": 2.43}}}, "structure": {"cell": {"a": 4.531, "b": 14.053, "c": 4.705}, "sites": [["Mg", "2a", 0, 0, 0], ["In", "2c", 0.5, 0, 0.5], ["In", "4i", 0, 0.3362, 0], ["In", "4j", 0, 0.1638, 0.5]], "relaxed_in": "r²SCAN", "starting_structure": "a calculated one from the Alexandria database"}, "ground_state": {"method": "r²SCAN", "program": "dft", "energy_above_hull_meV_per_atom": 18, "magnetic_order": "none"}, "notes_on_the_results": {"notes": ["At In3, a coarser mesh of k-points changes the gradient by 13%.", "By Löwdin's projections, In1's p orbital along the axis of Vzz holds 0.60 electrons, and the two across it 0.76 each on average; In2's p orbital along the axis of Vzz holds 0.67 electrons, and the two across it 0.62 each on average; In3's p orbital along the axis of Vzz holds 0.59 electrons, and the two across it 0.66 each on average. These counts move charge from anions to cations, so they compare only between sites with like neighbours, and to about 0.03 electron. In our tests an imbalance of under 0.2 electron followed the gradient poorly.", "At Mg, a coarser mesh of k-points may change the gradient by up to a quarter, or by 0.04 × 10²¹ V/m² where it is small."]}, "run_times": {"this_property": ["r²SCAN single point with electric field gradients, 2 runs (6 atoms): 10 s (1,344 k-points) and 15 s (2,700 k-points) on 16 vCPUs (AMD EPYC).", "r²SCAN single point (6 atoms, 560 k-points): 21 s on 4 vCPUs (AMD EPYC).", "Together these used 8.1 vCPU-minutes."]}}